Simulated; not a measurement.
{"material": "amorphous SiO₂/largely crystalline HfO₂ with an oxide layer of 50% Yb and 50% Zr, at 3.6×10¹⁴ cations/cm²", "family": "thinner and thicker dipole layers between amorphous silica and largely crystalline hafnia", "design": {"dopant": "Zr", "codopant": "Yb", "share": 50, "cations": 4}, "added_cations_1e14_per_cm2": {"Yb": 1.81, "Zr": 1.81}, "method": "Learned potentials made this structure. NEP89 quenched the two films, and PET-MAD relaxed them, and then, with every mass set to 25 u, melted the middle of the stack at 5000 K, held it at 3200 K for 4.5 ps, cooled it to 1400 K in 9 ps and then to 100 K, and relaxed it. r²SCAN in VASP at 420 eV (PAW, Γ point, dipole correction) then relaxed it for up to 12 steps, towards 0.12 eV/Å. Atoms tagged 0 stayed where the potentials put them, and those tagged 2 moved as one body. A threshold shift is the vacuum step of a blank, which is the same stack with a layer of HfO₂, less this stack's. The learned potential is poor for open 4f shells, so it melted Lu in place of Yb, and only the DFT relaxation tells the two apart. There Yb is trivalent, with its 4f electrons held in the core, so their levels are left out of the gap. Our DFT code has no PAW file of Eu, Gd or Yb with 4f in the core, so VASP calculated these cells. The undoped ones are our DFT code's. The blank's layer has as many cations as this one. What HSE06 adds to the blank is taken from a blank with eight. No cell was tested for whether bonds still join the silica to the hafnia.", "check_against_measurements": "At this dose the method failed its check. With La, Al and Y, mean shifts from the blank were 0.165 V off, where predicting no shift gives 0.166, though the three came out in the measured order. From the stack with no layer, which wasn't the check's zero, they were 0.05 V off. The measured values were interpolated or scaled from other doses, and the other elements and quantities are unchecked at this one. No measured shift was compared for Yb. No measured shift was compared for Zr.", "limits": "There is no silicon channel, gate metal or fixed charge, and the layer was put at the interface by hand. The potentials have no explicit long-range electrostatics. PET-MAD's energies favour large dipoles more than r²SCAN's do, so it probably exaggerates differences between layers. The slab's free faces can set its gap. The melt's height is fixed by an assumed volume for each oxide, which the added thickness mostly repeats.", "note": "This is one small glass. Its step scatters from glass to glass by 0.6 to 1.2 V, depending on the layer, so only the mean of many is a prediction. A state's shares are of its weight inside VASP's PAW spheres, and another division would give other shares.", "zero_of_the_shifts": "The blank only adds HfO₂ to HfO₂, which should shift nothing, yet its vacuum step lies 0.21 ± 0.05 V from that of the stack with no layer, for an unknown cause. So the zero of these shifts is unsure by about that much, and those from the blank were mostly more negative than the measured ones. This layer's mean shift is negative from the blank and positive from the stack with no layer, so the calculation doesn't show which way it moves a threshold.", "threshold_shift_of_all_cells_V": {"mean": -0.121, "standard_error": 0.069, "cells": 128, "mean_from_the_stack_with_no_layer": 0.092}, "r2SCAN": {"vacuum_step_hafnia_less_silica_eV": -0.568, "slab_gap_eV": 4.0, "highest_filled_state_shares": {"O": 0.93, "Si": 0.0, "Hf": 0.07, "Zr": 0.0, "Yb": 0.0}, "lowest_empty_state_shares": {"O": 0.2, "Si": 0.01, "Hf": 0.62, "Zr": 0.08, "Yb": 0.09}, "threshold_shift_V": -1.3, "largest_force_left_eV_per_angstrom": 0.116, "dopants": {"Yb": {"effective_coordination_number": 4.79, "oxygen_bond_angstrom": 2.166, "share_of_its_oxygens_on_Si": 0.5, "share_of_its_oxygens_on_Hf": 0.7}, "Zr": {"effective_coordination_number": 5.01, "oxygen_bond_angstrom": 2.064, "share_of_its_oxygens_on_Si": 0.45, "share_of_its_oxygens_on_Hf": 0.64}}, "Si_O_Si_bridges": 40, "oxygens_on_one_Si": 16, "O_O_bonds": 0}, "structure_from_the_learned_potentials": {"cell_angstrom": [10.5, 10.5, 28.0], "elements": "O O O O Si O O Si Si Si O O Si O O O O Si Si O O O O O Si Si O Si O O O O O Si Si Si O Si Si Si Si O O O O O O Si O O O O O O O O O O Si Si Si O O Si O O Si O O O Si O O O Hf O O Hf O O O Hf O O Hf O Hf Hf O O O O Hf Hf Hf O O O Hf Hf O O O O O O O Hf Hf Hf Hf O O Hf Hf O O O O Hf O O Hf Hf O Hf O Hf O O O Hf O O O O O O Hf O O O O O Zr O Yb O O O Zr O Yb O O", "tags": "01001011111001110110111010011010100000000111001001101010000100000110111021211212122221222112111221122222221111111222111112112112121212122222121111111111111", "positions_angstrom": [[6.782, 2.084, 7.498], [10.45, 7.468, 9.946], [2.41, 1.189, 8.295], [6.141, 0.869, 5.258], [0.41, 6.816, 14.421], [6.708, 7.78, 6.526], [6.072, 7.312, 11.851], [0.096, 1.366, 11.336], [10.419, 5.79, 9.71], [6.937, 8.647, 11.94], [10.288, 5.438, 13.643], [4.824, 8.987, 5.379], [7.979, 6.825, 6.944], [5.069, 2.029, 12.006], [4.586, 6.116, 10.03], [0.86, 7.837, 13.281], [10.348, 5.186, 8.18], [2.546, 0.344, 9.685], [8.818, 7.432, 9.843], [9.706, 1.882, 7.9], [1.55, 1.007, 10.76], [7.755, 8.723, 13.354], [8.805, 5.818, 10.231], [5.014, 4.557, 7.695], [5.326, 0.724, 11.079], [10.426, 5.354, 6.564], [1.465, 5.712, 6.112], [8.923, 4.756, 14.489], [2.173, 9.331, 9.296], [2.702, 5.34, 8.39], [1.02, 5.205, 10.699], [10.083, 3.88, 6.008], [10.492, 2.933, 11.613], [9.359, 0.531, 8.734], [7.016, 2.098, 5.885], [4.957, 0.007, 5.986], [5.346, 5.989, 5.436], [6.513, 0.741, 8.355], [1.21, 9.049, 8.018], [5.143, 7.518, 6.046], [9.977, 2.309, 6.354], [8.073, 8.527, 10.771], [10.401, 0.692, 12.8], [8.824, 3.215, 14.015], [9.336, 6.486, 6.069], [7.905, 10.429, 8.373], [3.948, 0.228, 10.442], [2.366, 6.455, 7.263], [0.948, 1.643, 6.019], [6.058, 10.001, 11.846], [6.236, 1.203, 9.854], [7.331, 5.355, 7.134], [5.612, 7.129, 15.213], [8.602, 1.874, 5.545], [4.094, 3.575, 9.983], [1.222, 7.476, 7.808], [6.362, 3.542, 5.485], [3.753, 7.246, 6.909], [2.174, 0.802, 6.699], [4.916, 6.206, 11.642], [5.979, 4.816, 6.414], [10.334, 9.829, 8.293], [5.356, 10.391, 7.584], [4.13, 4.898, 9.011], [1.809, 9.721, 6.671], [3.755, 6.623, 12.698], [4.408, 3.463, 11.593], [3.577, 0.885, 5.878], [9.461, 0.831, 10.32], [3.034, 3.632, 12.423], [2.551, 9.889, 16.255], [8.545, 7.534, 8.264], [7.553, 5.558, 20.916], [9.097, 6.844, 19.099], [2.301, 6.677, 21.212], [2.363, 7.095, 19.058], [1.723, 6.268, 15.236], [9.303, 1.426, 21.213], [9.544, 1.268, 19.0], [7.551, 8.084, 20.723], [9.469, 4.728, 15.994], [4.051, 4.094, 22.312], [4.043, 2.837, 20.729], [5.802, 8.05, 22.675], [2.301, 1.428, 21.214], [5.872, 9.486, 18.813], [5.803, 6.676, 21.207], [4.051, 9.343, 22.31], [2.304, 5.243, 22.742], [2.058, 3.624, 17.283], [3.929, 5.025, 15.684], [0.548, 8.084, 20.726], [7.505, 8.25, 18.53], [1.146, 4.241, 12.414], [3.939, 2.849, 18.61], [5.805, 5.242, 22.736], [0.55, 2.834, 20.731], [5.704, 6.945, 18.886], [5.75, 0.568, 17.436], [5.802, 1.426, 21.212], [9.302, 2.799, 22.684], [2.299, 8.05, 22.682], [5.802, 10.49, 22.739], [2.303, 10.492, 22.74], [4.051, 0.311, 20.92], [7.551, 2.834, 20.728], [5.52, 1.638, 19.077], [0.433, 7.973, 18.555], [9.021, 0.388, 17.158], [8.759, 5.185, 17.764], [4.15, 8.315, 18.63], [3.809, 7.16, 17.009], [0.474, 6.332, 17.499], [0.551, 9.339, 22.311], [7.552, 9.338, 22.309], [9.302, 10.489, 22.74], [9.906, 4.113, 18.838], [10.287, 1.983, 16.656], [7.416, 1.415, 16.92], [7.526, 7.679, 15.201], [9.296, 9.221, 18.334], [7.552, 0.309, 20.922], [2.36, 5.672, 17.271], [5.526, 5.694, 17.071], [9.301, 8.047, 22.678], [0.476, 2.562, 18.526], [1.228, 3.148, 14.23], [7.553, 4.092, 22.309], [3.903, 9.913, 17.258], [9.301, 5.241, 22.738], [2.969, 8.873, 15.04], [0.552, 4.091, 22.315], [2.317, 1.75, 19.1], [5.801, 2.802, 22.68], [1.431, 9.226, 17.285], [0.552, 0.308, 20.921], [0.554, 5.556, 20.922], [2.3, 2.801, 22.685], [9.304, 6.675, 21.209], [4.043, 8.086, 20.726], [6.903, 4.423, 17.593], [4.051, 5.56, 20.921], [4.485, 2.088, 16.785], [7.315, 9.313, 16.626], [3.664, 7.05, 14.673], [9.663, 7.613, 15.132], [9.877, 9.275, 13.525], [7.506, 6.81, 17.046], [9.584, 0.004, 15.196], [5.395, 4.684, 12.016], [10.224, 1.922, 14.641], [7.741, 5.808, 14.328], [2.975, 2.867, 15.464], [4.104, 4.82, 18.293], [2.184, 0.84, 15.636]]}, "structure_after_r2SCAN": {"cell_angstrom": [10.5, 10.5, 28.0], "elements": "O O O O Si O O Si Si Si O O Si O O O O Si Si O O O O O Si Si O Si O O O O O Si Si Si O Si Si Si Si O O O O O O Si O O O O O O O O O O Si Si Si O O Si O O Si O O O Si O O O Hf O O Hf O O O Hf O O Hf O Hf Hf O O O O Hf Hf Hf O O O Hf Hf O O O O O O O Hf Hf Hf Hf O O Hf Hf O O O O Hf O O Hf Hf O Hf O Hf O O O Hf O O O O O O Hf O O O O O Zr O Yb O O O Zr O Yb O O", "tags": "01001011111001110110111010011010100000000111001001101010000100000110111021211212122221222112111221122222221111111222111112112112121212122222121111111111111", "positions_angstrom": [[6.782, 2.084, 7.498], [10.443, 7.421, 9.968], [2.41, 1.189, 8.295], [6.141, 0.869, 5.258], [0.214, 6.596, 14.368], [6.708, 7.78, 6.526], [5.988, 7.316, 11.818], [0.078, 1.279, 11.349], [10.395, 5.741, 9.729], [6.886, 8.619, 11.921], [10.1, 5.231, 13.577], [4.824, 8.987, 5.379], [7.979, 6.825, 6.944], [5.038, 2.018, 12.003], [4.598, 6.124, 9.993], [0.707, 7.583, 13.211], [10.348, 5.186, 8.18], [2.544, 0.333, 9.684], [8.811, 7.402, 9.844], [9.706, 1.882, 7.9], [1.54, 0.971, 10.761], [7.65, 8.627, 13.355], [8.768, 5.786, 10.208], [5.014, 4.557, 7.695], [5.319, 0.73, 11.067], [10.426, 5.354, 6.564], [1.465, 5.712, 6.112], [8.724, 4.524, 14.38], [2.174, 9.32, 9.294], [2.702, 5.34, 8.39], [0.962, 5.104, 10.715], [10.083, 3.88, 6.008], [10.449, 2.842, 11.624], [9.359, 0.531, 8.734], [7.016, 2.098, 5.885], [4.957, 0.007, 5.986], [5.346, 5.989, 5.436], [6.513, 0.741, 8.355], [1.21, 9.049, 8.018], [5.143, 7.518, 6.046], [9.977, 2.309, 6.354], [8.065, 8.484, 10.791], [10.362, 0.525, 12.768], [8.659, 2.98, 13.906], [9.336, 6.486, 6.069], [7.905, 10.429, 8.373], [3.952, 0.223, 10.423], [2.366, 6.455, 7.263], [0.948, 1.643, 6.019], [6.058, 10.0, 11.813], [6.223, 1.221, 9.844], [7.331, 5.355, 7.134], [5.42, 6.938, 15.123], [8.602, 1.874, 5.545], [4.051, 3.58, 9.99], [1.222, 7.476, 7.808], [6.362, 3.542, 5.485], [3.753, 7.246, 6.909], [2.174, 0.802, 6.699], [4.854, 6.194, 11.616], [5.979, 4.816, 6.414], [10.334, 9.829, 8.293], [5.356, 10.391, 7.584], [4.13, 4.898, 9.011], [1.809, 9.721, 6.671], [3.642, 6.575, 12.619], [4.358, 3.449, 11.605], [3.577, 0.885, 5.878], [9.44, 0.79, 10.317], [2.982, 3.571, 12.448], [2.303, 9.712, 16.196], [8.545, 7.534, 8.264], [7.312, 5.326, 20.794], [8.874, 6.617, 18.988], [2.06, 6.446, 21.091], [2.128, 6.868, 18.943], [1.54, 6.032, 15.156], [9.062, 1.194, 21.092], [9.326, 1.047, 18.9], [7.31, 7.853, 20.602], [9.255, 4.485, 15.892], [3.81, 3.862, 22.191], [3.802, 2.605, 20.608], [5.56, 7.818, 22.554], [2.06, 1.197, 21.092], [5.65, 9.243, 18.683], [5.562, 6.444, 21.086], [3.809, 9.111, 22.189], [2.063, 5.012, 22.621], [1.857, 3.418, 17.2], [3.737, 4.819, 15.597], [0.307, 7.852, 20.605], [7.288, 8.021, 18.424], [1.079, 4.144, 12.435], [3.705, 2.622, 18.513], [5.563, 5.01, 22.615], [0.308, 2.603, 20.61], [5.48, 6.722, 18.772], [5.518, 0.348, 17.354], [5.561, 1.195, 21.091], [9.061, 2.567, 22.563], [2.058, 7.819, 22.56], [5.56, 10.259, 22.618], [2.061, 10.261, 22.619], [3.81, 0.08, 20.799], [7.31, 2.602, 20.607], [5.276, 1.407, 18.978], [0.194, 7.748, 18.451], [8.808, 0.17, 17.075], [8.547, 4.968, 17.648], [3.931, 8.086, 18.531], [3.588, 6.949, 16.909], [0.258, 6.122, 17.382], [0.31, 9.108, 22.19], [7.311, 9.107, 22.188], [9.061, 10.257, 22.619], [9.684, 3.9, 18.719], [10.063, 1.78, 16.595], [7.192, 1.166, 16.837], [7.337, 7.467, 15.117], [9.067, 8.995, 18.242], [7.311, 0.078, 20.801], [2.146, 5.456, 17.185], [5.32, 5.469, 16.985], [9.06, 7.816, 22.557], [0.252, 2.349, 18.44], [1.085, 2.998, 14.18], [7.312, 3.861, 22.188], [3.647, 9.707, 17.204], [9.059, 5.01, 22.617], [2.734, 8.696, 14.981], [0.311, 3.859, 22.194], [2.086, 1.522, 18.992], [5.559, 2.57, 22.559], [1.172, 9.033, 17.2], [0.311, 0.076, 20.8], [0.312, 5.325, 20.801], [2.059, 2.569, 22.564], [9.062, 6.444, 21.088], [3.802, 7.855, 20.605], [6.697, 4.203, 17.46], [3.809, 5.328, 20.8], [4.273, 1.854, 16.694], [7.128, 9.072, 16.519], [3.467, 6.885, 14.616], [9.483, 7.418, 15.061], [9.786, 9.103, 13.474], [7.307, 6.586, 16.943], [9.429, -0.179, 15.128], [5.342, 4.678, 12.0], [10.088, 1.736, 14.603], [7.566, 5.612, 14.221], [2.832, 2.7, 15.373], [3.903, 4.588, 18.186], [1.95, 0.665, 15.564]]}, "run_times": ["melt and quench of 2 cells with the learned potential PET-MAD, 64 runs (155 atoms): 2,494 to 3,785 s each on 4 vCPUs (AMD EPYC, Intel Xeon).", "r²SCAN relaxation in VASP, 128 runs (155 atoms): 905 to 5,719 s each on 16 vCPUs (AMD EPYC, Intel Xeon).", "HSE06 single point in VASP, 4 runs (155 atoms): 1,157 to 1,692 s each on 16 vCPUs (AMD EPYC, Intel Xeon)."]}